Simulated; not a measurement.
{"material": "amorphous Ga₀.₇La₀.₃O₁.₅ on Si", "family": "amorphous insulators on silicon, germanium and other cubic channels", "design": {"channel": "Si", "host": "Ga", "guest": "La", "share": 0.3, "nitrogen": 0}, "what": "one periodic stack of amorphous Ga₀.₇La₀.₃O₁.₅ and Si(001), with two interfaces", "formula": "Ga35La15O91Si88", "method": "A stack is periodic, with two abrupt interfaces on Si(001), and has no native oxide, interlayer, hydrogen or fixed charge. The insulator has just enough extra anions to take the electrons of the faces' cut bonds. The insulator was melted and quenched between the faces by the learned potential PET-MAD, with every mass set to 25 u, under restraints that keep the channel whole, its back bonds free of anions, the anions apart and the film unpolarised. Then r²SCAN relaxed it for up to about eight steps at one k-point, with the channel's inner planes held, and lined up the two sides by the potentials at their atoms. The insulator's edges are medians over 6 cells of the glass alone, which PET-MAD quenched and r²SCAN relaxed. They are from PBE0 with 1/ε∞ of exact exchange, in one snapshot of PET-MAD's zero-point and 300 K vibrations. The channel's edges are HSE06's at r²SCAN's lattice, with the valence edge raised as spin–orbit coupling raises r²SCAN's. The code is our DFT code, but for the channel's lattice and spin–orbit shift and the glass's ε∞, which are VASP's.", "check_against_measurements": {"summary": "This method failed its check, against internal photoemission from one group on 12 channels and photoemission from seven groups on silicon. Between channels, a change in the insulator's conduction edge over the channel's valence edge was 0.68 eV off (root mean square), where 0.5 was allowed and predicting no change gives 0.70. A change of insulator was 0.69 eV off for electrons, against 0.64, and 0.87 for holes, against 0.92. Without silica, both were about twice as far off as predicting no change. Against internal photoemission, the conduction edges of insulators other than silica lay 0.5 eV too low on silicon, on average, and 0.5 eV too high on germanium. Barriers for holes were 0.7 eV too high on average, and Al₂O₃'s and HfO₂'s on silicon 0.9 to 2.3 eV too high. Nine of the alloy channels weren't compared, SiGe among them. The channel's gap, which the barrier for electrons subtracts, is unchecked, as are the density, the permittivity and the bonds.", "properties": {}}, "caveats": ["The potential feels no long-range field, and it sets where the ions near the interface end up, and so the interface's dipole. Melting eight pairs again in r²SCAN moved their mean barriers by up to 0.7 eV, and the standard errors leave that out.", "A stack has a gap if r²SCAN gives it over 0.3 eV at its one k-point. The others are averaged in, and the mean is unsound if they are the majority.", "By our own rule, a cell is partly crystallised if its cations' strongest Bragg peak is over half a perfect crystal's. Glassy ones have 0.15 to 0.4 of it, and some lie between.", "The hybrid's gaps of these glasses can miss those of real films by about 2 eV either way. Silica's is 9.9 eV against a measured 8.9 (Afanas'ev and Stesmans, 2000)."], "this_stack": {"electron_barrier_ev": 0.409, "hole_barrier_ev": 3.538, "r2scan_gap_at_one_k_point_ev": 1.024}, "mean_of_all_stacks": {"electron_barrier_ev": 0.481, "hole_barrier_ev": 3.467, "percent_with_a_gap": 90.0}, "partly_crystallised": false, "strongest_bragg_peak_of_the_cations": 0.198, "mean_atom_of_the_channel_faces": {"bonds_to_insulator_anions": 2.0, "bonds_to_insulator_cations": 0.0, "bonds_along_the_face": 0.0, "share_with_under_four_bonds": 0.0}, "largest_force_left_ev_angstrom": 0.115, "quench_ps": 14.1, "structure_from_learned_potential": {"lattice_angstrom": [[10.88, 0.0, 0.0], [0.0, 10.88, 0.0], [0.0, 0.0, 32.082]], "sites_fractional": [["Si", 0.021, 0.0276, 0.4262], ["Si", 0.2228, 0.2382, 0.4246], ["Si", 0.0195, 0.5181, 0.4232], ["Si", 0.2328, 0.7275, 0.431], ["Si", 0.5224, 0.0147, 0.4238], ["Si", 0.737, 0.2187, 0.4214], ["Si", 0.52, 0.4985, 0.4219], ["Si", 0.7236, 0.7106, 0.4277], ["Si", 0.1207, 0.3743, 0.38], ["Si", 0.3741, 0.1264, 0.3848], ["Si", 0.1295, 0.8759, 0.3869], ["Si", 0.374, 0.6202, 0.3848], ["Si", 0.6319, 0.3657, 0.3801], ["Si", 0.8806, 0.1193, 0.3797], ["Si", 0.6262, 0.865, 0.3845], ["Si", 0.87, 0.6204, 0.3827], ["Si", 0.9973, 0.2498, 0.338], ["Si", 0.2505, 0.9988, 0.3413], ["Si", 0.0, 0.7526, 0.342], ["Si", 0.2509, 0.4997, 0.3396], ["Si", 0.4965, 0.2486, 0.3395], ["Si", 0.7492, 0.9931, 0.3401], ["Si", 0.497, 0.7473, 0.3408], ["Si", 0.7512, 0.497, 0.3386], ["Si", 0.125, 0.125, 0.2967], ["Si", 0.375, 0.375, 0.2967], ["Si", 0.125, 0.625, 0.2967], ["Si", 0.375, 0.875, 0.2967], ["Si", 0.625, 0.125, 0.2967], ["Si", 0.875, 0.375, 0.2967], ["Si", 0.625, 0.625, 0.2967], ["Si", 0.875, 0.875, 0.2967], ["Si", 0.0, 0.0, 0.2543], ["Si", 0.25, 0.25, 0.2543], ["Si", 0.0, 0.5, 0.2543], ["Si", 0.25, 0.75, 0.2543], ["Si", 0.5, 0.0, 0.2543], ["Si", 0.75, 0.25, 0.2543], ["Si", 0.5, 0.5, 0.2543], ["Si", 0.75, 0.75, 0.2543], ["Si", 0.125, 0.375, 0.2119], ["Si", 0.375, 0.125, 0.2119], ["Si", 0.125, 0.875, 0.2119], ["Si", 0.375, 0.625, 0.2119], ["Si", 0.625, 0.375, 0.2119], ["Si", 0.875, 0.125, 0.2119], ["Si", 0.625, 0.875, 0.2119], ["Si", 0.875, 0.625, 0.2119], ["Si", 0.0, 0.25, 0.1696], ["Si", 0.25, 0.0, 0.1696], ["Si", 0.0, 0.75, 0.1696], ["Si", 0.25, 0.5, 0.1696], ["Si", 0.5, 0.25, 0.1696], ["Si", 0.75, 0.0, 0.1696], ["Si", 0.5, 0.75, 0.1696], ["Si", 0.75, 0.5, 0.1696], ["Si", 0.125, 0.125, 0.1272], ["Si", 0.375, 0.375, 0.1272], ["Si", 0.125, 0.625, 0.1272], ["Si", 0.375, 0.875, 0.1272], ["Si", 0.625, 0.125, 0.1272], ["Si", 0.875, 0.375, 0.1272], ["Si", 0.625, 0.625, 0.1272], ["Si", 0.875, 0.875, 0.1272], ["Si", 0.0044, 0.0007, 0.0853], ["Si", 0.2473, 0.253, 0.0817], ["Si", 0.004, 0.4996, 0.0839], ["Si", 0.2562, 0.7416, 0.0858], ["Si", 0.5024, 0.0009, 0.0836], ["Si", 0.7537, 0.2429, 0.0855], ["Si", 0.5061, 0.495, 0.0848], ["Si", 0.7439, 0.753, 0.0848], ["Si", 0.1301, 0.3878, 0.0355], ["Si", 0.3747, 0.1215, 0.0409], ["Si", 0.1303, 0.8678, 0.0466], ["Si", 0.3885, 0.6253, 0.0422], ["Si", 0.6227, 0.3567, 0.0436], ["Si", 0.8887, 0.1333, 0.0418], ["Si", 0.6297, 0.881, 0.0387], ["Si", 0.8681, 0.6225, 0.0458], ["Si", 0.9758, 0.2871, 0.9949], ["Si", 0.2596, 0.9782, 0.0024], ["Si", 0.9858, 0.7603, 0.0077], ["Si", 0.2983, 0.4859, 0.9956], ["Si", 0.4855, 0.2536, 0.9953], ["Si", 0.7907, 0.9852, 0.0014], ["Si", 0.4756, 0.7783, 0.9986], ["Si", 0.7578, 0.4767, 0.0069], ["Ga", 0.4175, 0.634, 0.9175], ["O", 0.9493, 0.9774, 0.4661], ["O", 0.8792, 0.836, 0.9074], ["O", 0.7733, 0.5068, 0.7125], ["O", 0.1233, 0.6229, 0.434], ["La", 0.2629, 0.2851, 0.9091], ["O", 0.9789, 0.9842, 0.8506], ["O", 0.0703, 0.8304, 0.6229], ["O", 0.1324, 0.2733, 0.6823], ["O", 0.511, 0.9674, 0.5602], ["O", 0.4947, 0.7334, 0.8095], ["Ga", 0.1367, 0.4551, 0.5793], ["Ga", 0.3415, 0.8891, 0.6763], ["O", 0.4727, 0.4365, 0.4657], ["O", 0.9482, 0.08, 0.6297], ["O", 0.1237, 0.133, 0.4407], ["O", 0.0397, 0.5825, 0.675], ["O", 0.8643, 0.3879, 0.9847], ["Ga", 0.3824, 0.8765, 0.5847], ["O", 0.4647, 0.8961, 0.635], ["Ga", 0.5891, 0.2281, 0.8944], ["O", 0.0179, 0.5856, 0.5779], ["O", 0.2552, 0.8649, 0.8109], ["O", 0.6784, 0.1025, 0.8722], ["O", 0.4127, 0.8852, 0.7274], ["O", 0.0544, 0.0406, 0.5499], ["O", 0.4827, 0.3738, 0.7788], ["Ga", 0.3779, 0.8192, 0.8457], ["O", 0.44, 0.4225, 0.5494], ["O", 0.259, 0.3245, 0.4664], ["Ga", 0.6484, 0.6269, 0.7145], ["La", 0.4362, 0.6132, 0.5135], ["O", 0.2232, 0.0073, 0.6668], ["O", 0.7474, 0.8502, 0.8402], ["La", 0.8215, 0.5941, 0.5254], ["O", 0.5134, 0.7331, 0.9518], ["O", 0.8397, 0.2418, 0.6768], ["O", 0.6627, 0.5313, 0.9728], ["O", 0.2602, 0.4733, 0.724], ["O", 0.3061, 0.5391, 0.948], ["O", 0.8346, 0.4775, 0.8148], ["Ga", 0.7484, 0.3383, 0.7099], ["O", 0.1494, 0.7972, 0.7278], ["O", 0.6968, 0.361, 0.8909], ["O", 0.9553, 0.7793, 0.7928], ["Ga", 0.4698, 0.0638, 0.515], ["Ga", 0.1416, 0.4184, 0.4955], ["O", 0.1183, 0.3195, 0.5425], ["Ga", 0.1098, 0.9964, 0.6129], ["O", 0.708, 0.6658, 0.7703], ["O", 0.9182, 0.8161, 0.5408], ["O", 0.4304, 0.1545, 0.6311], ["Ga", 0.5173, 0.2064, 0.6774], ["O", 0.8383, 0.5617, 0.9082], ["Ga", 0.732, 0.2401, 0.5164], ["O", 0.0388, 0.6935, 0.9661], ["O", 0.2086, 0.539, 0.5295], ["Ga", 0.0151, 0.8764, 0.7499], ["O", 0.7629, 0.2671, 0.7628], ["O", 0.2743, 0.7538, 0.4785], ["Ga", 0.6463, 0.803, 0.7971], ["O", 0.3316, 0.1642, 0.524], ["Ga", 0.089, 0.7568, 0.6738], ["O", 0.1345, 0.4419, 0.8825], ["La", 0.1226, 0.7644, 0.5469], ["La", 0.7774, 0.9577, 0.6944], ["O", 0.0347, 0.6911, 0.8698], ["Ga", 0.3531, 0.6202, 0.6283], ["O", 0.6233, 0.6313, 0.5483], ["O", 0.1857, 0.0324, 0.9634], ["O", 0.9313, 0.8077, 0.7035], ["O", 0.6606, 0.1866, 0.6075], ["O", 0.7108, 0.9597, 0.6226], ["Ga", 0.9898, 0.2387, 0.651], ["O", 0.2443, 0.4854, 0.6261], ["Ga", 0.506, 0.0109, 0.7487], ["Ga", 0.9369, 0.5407, 0.6274], ["O", 0.3117, 0.6789, 0.8752], ["O", 0.9786, 0.0327, 0.762], ["O", 0.9416, 0.2348, 0.8304], ["Ga", 0.678, 0.5119, 0.9177], ["La", 0.8013, 0.0729, 0.8122], ["O", 0.794, 0.2655, 0.4647], ["Ga", 0.1574, 0.4439, 0.676], ["O", 0.6586, 0.9446, 0.7657], ["O", 0.8977, 0.8776, 0.9933], ["La", 0.3212, 0.7031, 0.7574], ["O", 0.0149, 0.2461, 0.9475], ["Ga", 0.4365, 0.4104, 0.723], ["O", 0.014, 0.388, 0.6228], ["Ga", 0.5554, 0.0463, 0.6116], ["La", 0.1569, 0.0643, 0.814], ["La", 0.6184, 0.509, 0.815], ["O", 0.6316, 0.1156, 0.432], ["O", 0.7683, 0.0385, 0.9554], ["O", 0.4458, 0.271, 0.8644], ["O", 0.7525, 0.3841, 0.5444], ["La", 0.926, 0.6054, 0.7536], ["O", 0.5207, 0.2103, 0.9481], ["La", 0.009, 0.0272, 0.9235], ["Ga", 0.4103, 0.2474, 0.8076], ["O", 0.1716, 0.1661, 0.6093], ["Ga", 0.1788, 0.1584, 0.5508], ["O", 0.1909, 0.5645, 0.8017], ["O", 0.496, 0.5717, 0.7303], ["O", 0.4695, 0.9038, 0.8807], ["O", 0.5884, 0.078, 0.7029], ["Ga", 0.1828, 0.4126, 0.7748], ["O", 0.3721, 0.3539, 0.9869], ["O", 0.5605, 0.2087, 0.5122], ["O", 0.2412, 0.2788, 0.8025], ["O", 0.5123, 0.5799, 0.6349], ["O", 0.4724, 0.9688, 0.469], ["Ga", 0.2669, 0.1749, 0.6593], ["O", 0.7901, 0.7296, 0.4712], ["O", 0.6755, 0.7656, 0.6849], ["La", 0.6475, 0.7394, 0.6129], ["O", 0.3701, 0.2583, 0.7014], ["O", 0.7794, 0.5681, 0.6155], ["O", 0.24, 0.9434, 0.5733], ["Ga", 0.9201, 0.9753, 0.5214], ["Ga", 0.9259, 0.821, 0.848], ["O", 0.3668, 0.8786, 0.9894], ["O", 0.5496, 0.5702, 0.8866], ["O", 0.6092, 0.612, 0.4397], ["Ga", 0.4187, 0.3146, 0.5061], ["Ga", 0.1696, 0.5932, 0.8583], ["O", 0.1616, 0.1355, 0.8815], ["O", 0.356, 0.7104, 0.5773], ["La", 0.6071, 0.4104, 0.5965], ["O", 0.5877, 0.3553, 0.688], ["O", 0.8018, 0.0923, 0.5408], ["Ga", 0.9457, 0.6857, 0.9196], ["La", 0.653, 0.9073, 0.9074], ["O", 0.2803, 0.7272, 0.6669], ["O", 0.0221, 0.4025, 0.7565], ["Ga", 0.8967, 0.3381, 0.7883], ["Ga", 0.8017, 0.0924, 0.5991], ["O", 0.9947, 0.4641, 0.4708], ["La", 0.9275, 0.3728, 0.8866], ["O", 0.4236, 0.0913, 0.789]]}, "structure_after_r2scan": {"lattice_angstrom": [[10.88, 0.0, 0.0], [0.0, 10.88, 0.0], [0.0, 0.0, 32.082]], "sites_fractional": [["Si", 0.0204, 0.0289, 0.4249], ["Si", 0.2177, 0.2426, 0.4235], ["Si", 0.0144, 0.5223, 0.4214], ["Si", 0.2294, 0.7295, 0.4288], ["Si", 0.5186, 0.0187, 0.4228], ["Si", 0.7342, 0.2206, 0.4202], ["Si", 0.5171, 0.5029, 0.4209], ["Si", 0.7202, 0.7147, 0.4258], ["Si", 0.1164, 0.377, 0.3791], ["Si", 0.3714, 0.1313, 0.3847], ["Si", 0.1283, 0.8779, 0.386], ["Si", 0.3718, 0.6219, 0.3839], ["Si", 0.6295, 0.3684, 0.38], ["Si", 0.8786, 0.1205, 0.3795], ["Si", 0.6222, 0.8682, 0.384], ["Si", 0.8662, 0.624, 0.3815], ["Si", 0.9962, 0.2491, 0.3374], ["Si", 0.2504, 0.0005, 0.3409], ["Si", 0.9999, 0.7532, 0.3412], ["Si", 0.25, 0.4998, 0.3391], ["Si", 0.4964, 0.2495, 0.3391], ["Si", 0.7483, 0.9936, 0.3397], ["Si", 0.4967, 0.7474, 0.3401], ["Si", 0.7502, 0.4971, 0.338], ["Si", 0.125, 0.125, 0.2967], ["Si", 0.375, 0.375, 0.2967], ["Si", 0.125, 0.625, 0.2967], ["Si", 0.375, 0.875, 0.2967], ["Si", 0.625, 0.125, 0.2967], ["Si", 0.875, 0.375, 0.2967], ["Si", 0.625, 0.625, 0.2967], ["Si", 0.875, 0.875, 0.2967], ["Si", 0.0, 0.0, 0.2543], ["Si", 0.25, 0.25, 0.2543], ["Si", 0.0, 0.5, 0.2543], ["Si", 0.25, 0.75, 0.2543], ["Si", 0.5, 0.0, 0.2543], ["Si", 0.75, 0.25, 0.2543], ["Si", 0.5, 0.5, 0.2543], ["Si", 0.75, 0.75, 0.2543], ["Si", 0.125, 0.375, 0.2119], ["Si", 0.375, 0.125, 0.2119], ["Si", 0.125, 0.875, 0.2119], ["Si", 0.375, 0.625, 0.2119], ["Si", 0.625, 0.375, 0.2119], ["Si", 0.875, 0.125, 0.2119], ["Si", 0.625, 0.875, 0.2119], ["Si", 0.875, 0.625, 0.2119], ["Si", 0.0, 0.25, 0.1696], ["Si", 0.25, 0.0, 0.1696], ["Si", 0.0, 0.75, 0.1696], ["Si", 0.25, 0.5, 0.1696], ["Si", 0.5, 0.25, 0.1696], ["Si", 0.75, 0.0, 0.1696], ["Si", 0.5, 0.75, 0.1696], ["Si", 0.75, 0.5, 0.1696], ["Si", 0.125, 0.125, 0.1272], ["Si", 0.375, 0.375, 0.1272], ["Si", 0.125, 0.625, 0.1272], ["Si", 0.375, 0.875, 0.1272], ["Si", 0.625, 0.125, 0.1272], ["Si", 0.875, 0.375, 0.1272], ["Si", 0.625, 0.625, 0.1272], ["Si", 0.875, 0.875, 0.1272], ["Si", 0.0038, 0.001, 0.0853], ["Si", 0.2477, 0.2539, 0.0819], ["Si", 0.003, 0.5004, 0.0838], ["Si", 0.2544, 0.7445, 0.0856], ["Si", 0.5029, 0.0006, 0.0836], ["Si", 0.752, 0.2446, 0.0856], ["Si", 0.5049, 0.4966, 0.0847], ["Si", 0.7449, 0.7524, 0.0845], ["Si", 0.1297, 0.3885, 0.0356], ["Si", 0.3759, 0.1235, 0.0414], ["Si", 0.1311, 0.8723, 0.0455], ["Si", 0.3875, 0.6286, 0.0422], ["Si", 0.6229, 0.3604, 0.0433], ["Si", 0.8864, 0.1332, 0.0423], ["Si", 0.6299, 0.8811, 0.0383], ["Si", 0.8696, 0.624, 0.0447], ["Si", 0.9746, 0.2854, 0.9963], ["Si", 0.2621, 0.9841, 0.0015], ["Si", 0.9872, 0.7638, 0.0069], ["Si", 0.2971, 0.4895, 0.9962], ["Si", 0.4842, 0.2572, 0.9961], ["Si", 0.79, 0.987, 0.0009], ["Si", 0.4744, 0.7812, 0.9985], ["Si", 0.7588, 0.4782, 0.006], ["Ga", 0.4159, 0.6371, 0.9176], ["O", 0.9517, 0.9766, 0.4653], ["O", 0.8685, 0.8303, 0.9064], ["O", 0.7557, 0.517, 0.7098], ["O", 0.1206, 0.6244, 0.4326], ["La", 0.2576, 0.2755, 0.9139], ["O", 0.9665, 0.9885, 0.8518], ["O", 0.0525, 0.8436, 0.6225], ["O", 0.1152, 0.2868, 0.6795], ["O", 0.4965, 0.9774, 0.5594], ["O", 0.4824, 0.7446, 0.8089], ["Ga", 0.1231, 0.4637, 0.5779], ["Ga", 0.3271, 0.9004, 0.6755], ["O", 0.4668, 0.4429, 0.4647], ["O", 0.9338, 0.0942, 0.6278], ["O", 0.121, 0.1362, 0.4398], ["O", 0.0255, 0.593, 0.6733], ["O", 0.8642, 0.386, 0.984], ["Ga", 0.3675, 0.8876, 0.5838], ["O", 0.4492, 0.9091, 0.634], ["Ga", 0.58, 0.2339, 0.8938], ["O", 0.0073, 0.5965, 0.5762], ["O", 0.2451, 0.8747, 0.812], ["O", 0.6679, 0.108, 0.8714], ["O", 0.399, 0.8954, 0.7266], ["O", 0.0401, 0.0535, 0.5491], ["O", 0.4669, 0.3849, 0.7785], ["Ga", 0.3675, 0.8272, 0.8469], ["O", 0.4271, 0.4285, 0.5478], ["O", 0.251, 0.3319, 0.4652], ["Ga", 0.6307, 0.6372, 0.7124], ["La", 0.4225, 0.6201, 0.5118], ["O", 0.2099, 0.0192, 0.6664], ["O", 0.7368, 0.8573, 0.839], ["La", 0.8094, 0.6023, 0.5241], ["O", 0.5129, 0.7367, 0.9514], ["O", 0.8224, 0.2528, 0.6758], ["O", 0.6656, 0.5334, 0.9713], ["O", 0.2448, 0.4844, 0.7235], ["O", 0.3066, 0.5407, 0.9481], ["O", 0.8163, 0.491, 0.8111], ["Ga", 0.7311, 0.3478, 0.7096], ["O", 0.1353, 0.804, 0.7272], ["O", 0.6903, 0.3636, 0.8898], ["O", 0.9447, 0.7845, 0.7925], ["Ga", 0.4591, 0.0706, 0.513], ["Ga", 0.1322, 0.4259, 0.4941], ["O", 0.1084, 0.328, 0.5411], ["Ga", 0.0938, 0.0077, 0.6109], ["O", 0.6921, 0.6788, 0.7677], ["O", 0.9082, 0.8254, 0.5397], ["O", 0.4182, 0.1683, 0.6299], ["Ga", 0.4991, 0.2169, 0.6775], ["O", 0.8424, 0.5563, 0.9075], ["Ga", 0.7205, 0.2468, 0.5143], ["O", 0.0406, 0.7014, 0.9644], ["O", 0.1968, 0.5477, 0.5283], ["Ga", 0.0018, 0.8836, 0.7497], ["O", 0.7497, 0.2754, 0.762], ["O", 0.2677, 0.7583, 0.4768], ["Ga", 0.6338, 0.8141, 0.7962], ["O", 0.3208, 0.1701, 0.5225], ["Ga", 0.0754, 0.7683, 0.6728], ["O", 0.1304, 0.4425, 0.8846], ["La", 0.1101, 0.7726, 0.5441], ["La", 0.7607, 0.9662, 0.6928], ["O", 0.0338, 0.6971, 0.8693], ["Ga", 0.3381, 0.6312, 0.6269], ["O", 0.6097, 0.6411, 0.5464], ["O", 0.1949, 0.0443, 0.9615], ["O", 0.9167, 0.8205, 0.703], ["O", 0.6478, 0.1979, 0.6043], ["O", 0.6965, 0.9708, 0.6209], ["Ga", 0.9709, 0.2526, 0.6496], ["O", 0.2289, 0.4962, 0.6252], ["Ga", 0.4927, 0.0207, 0.7481], ["Ga", 0.9235, 0.5527, 0.6253], ["O", 0.3076, 0.6834, 0.876], ["O", 0.9676, 0.0394, 0.7629], ["O", 0.9289, 0.245, 0.8296], ["Ga", 0.6787, 0.5151, 0.9161], ["La", 0.7911, 0.0798, 0.8126], ["O", 0.7905, 0.2683, 0.4638], ["Ga", 0.1443, 0.4566, 0.6756], ["O", 0.6464, 0.9557, 0.7646], ["O", 0.8994, 0.8815, 0.992], ["La", 0.3082, 0.7146, 0.7582], ["O", 0.014, 0.2406, 0.949], ["Ga", 0.4205, 0.4214, 0.7228], ["O", 0.9932, 0.3973, 0.6193], ["Ga", 0.5409, 0.0591, 0.6104], ["La", 0.1434, 0.0735, 0.8135], ["La", 0.6041, 0.5206, 0.8143], ["O", 0.6301, 0.1166, 0.4318], ["O", 0.7696, 0.0393, 0.9542], ["O", 0.4329, 0.2748, 0.8647], ["O", 0.738, 0.3921, 0.5419], ["La", 0.9071, 0.6146, 0.7518], ["O", 0.5132, 0.2145, 0.9479], ["La", 0.0077, 0.0203, 0.9252], ["Ga", 0.3964, 0.2569, 0.8076], ["O", 0.1626, 0.1741, 0.6073], ["Ga", 0.1681, 0.1673, 0.549], ["O", 0.1913, 0.5685, 0.8032], ["O", 0.4785, 0.5833, 0.7286], ["O", 0.4605, 0.9125, 0.8812], ["O", 0.5726, 0.088, 0.7017], ["Ga", 0.1704, 0.4219, 0.7746], ["O", 0.37, 0.3564, 0.9881], ["O", 0.5495, 0.2153, 0.5098], ["O", 0.2277, 0.2835, 0.7997], ["O", 0.4974, 0.5905, 0.633], ["O", 0.4667, 0.9727, 0.4679], ["Ga", 0.251, 0.1862, 0.6578], ["O", 0.7869, 0.7344, 0.4696], ["O", 0.6614, 0.7748, 0.6825], ["La", 0.6313, 0.7509, 0.6106], ["O", 0.352, 0.2693, 0.7003], ["O", 0.7674, 0.5826, 0.6115], ["O", 0.2232, 0.9491, 0.5717], ["Ga", 0.9098, 0.9844, 0.5196], ["Ga", 0.9162, 0.824, 0.848], ["O", 0.3665, 0.8818, 0.988], ["O", 0.5499, 0.5789, 0.8858], ["O", 0.6068, 0.6157, 0.4387], ["Ga", 0.4088, 0.3212, 0.5043], ["Ga", 0.1663, 0.5931, 0.86], ["O", 0.1478, 0.1414, 0.8811], ["O", 0.3439, 0.721, 0.5758], ["La", 0.5943, 0.4203, 0.594], ["O", 0.5704, 0.3648, 0.6881], ["O", 0.7891, 0.0988, 0.5386], ["Ga", 0.9447, 0.6845, 0.9187], ["La", 0.6453, 0.9118, 0.9075], ["O", 0.2652, 0.7398, 0.6647], ["O", 0.009, 0.4158, 0.7572], ["Ga", 0.8816, 0.3491, 0.7881], ["Ga", 0.7879, 0.102, 0.5969], ["O", 0.9858, 0.4708, 0.4693], ["La", 0.9282, 0.3649, 0.8899], ["O", 0.4115, 0.1016, 0.7883]]}, "definitions": "The barrier for holes is the channel's valence edge less the insulator's, and that for electrons is the insulator's conduction edge less the channel's. By our own rule, the glass's valence edge passes over one filled level for every 20 anions, which in oxides usually puts it 0.2 to 0.7 eV under the highest, and with nitrogen can put it further. Its conduction edge passes over up to as many empty levels that are spread over fewer than ten atoms.", "run_times": ["r²SCAN and HSE06 on the channel's crystal in our DFT code (8 atoms): 26 s on 16 vCPUs (Intel Xeon).", "melt, quench and vibrations of the glass with PET-MAD, 6 runs (110 atoms): 2,266 to 2,457 s each on 4 vCPUs (AMD EPYC).", "r²SCAN relaxation of the glass in our DFT code, 6 runs (110 atoms): 172 to 294 s each on 16 vCPUs (AMD EPYC, Intel Xeon).", "levels of the glass in our DFT code, once with HSE06 and twice with dielectric-dependent PBE0, 6 runs (110 atoms): 344 to 837 s each on 16 vCPUs (AMD EPYC, Intel Xeon).", "melt and quench of the insulator on the channel with PET-MAD, 10 runs (229 atoms): 842 to 1,359 s each on 16 vCPUs (AMD EPYC).", "r²SCAN relaxation of the stack in our DFT code, 10 runs (229 atoms): 112 to 418 s each on 16 vCPUs (AMD EPYC, Intel Xeon)."]}